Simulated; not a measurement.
{"conductor": "CoSi2 (fluorite)", "space_group": "Fm-3m (225)", "shape": "a free-standing (110) film", "atoms_in_the_bare_cut's_repeat": "Co6Si12", "cover_on_the_upper_face": "O", "nominal_thickness_nm_at_r²SCAN's_lattice": 1.13, "series": ["The (110) films of CoSi2 (fluorite), with O on the upper face", "Covers on the 1.13 nm (110) film of CoSi2 (fluorite)"], "about": "The ballistic conductance counts the channels that are open along the current, with the atoms at rest. It's the most that this perfect periodic structure could pass, with ideal contacts, and isn't a resistivity: a real line conducts far less once it's longer than a mean free path, and roughness can scatter its surface's states most.", "method": "Plane-wave PAW DFT in VASP, in r²SCAN, PBEsol and RPBE, at 450 eV, with the datasets O, Si and Co, about 13 Å of vacuum and no dipole correction. The structure is r²SCAN's, and in PBEsol and RPBE it's scaled evenly to that method's own bulk volume, without being relaxed again. The self-consistent run, which gives the work function, has a Gaussian smearing of 0.06 eV, and k-points that span 60 Å or more. In its fixed potential we took the bands and their slopes at 108 k-points in r²SCAN. Our own script then continued each level linearly across its cell of that mesh, found the chemical potential at 300 K, and averaged the number of open channels over the electrons' energies. The bulk's values are calculated likewise, along the same direction. The nominal thickness is that of a layer that holds the conductor's atoms at the bulk's mean volume for an atom. The adsorption energy is over the bare film and half of a molecule of O2, at 0 K and with no zero-point energy, so a negative one binds. 1 fΩ m² is 10⁻¹⁵ Ω m², and one quantum is 77.5 µS.", "structure_found_by": "It's a flat cut through the crystal. It keeps r²SCAN's bulk lattice along its plane, in the shortest repeat. PBEsol relaxed all its atoms, both as cut and from a shaken start with no symmetry. The shaken one ended no lower, to within 7 meV, so r²SCAN then relaxed the other. Longer repeats and other packings weren't searched, so it needn't be the lowest form, and a real film might reconstruct or break up. One O atom in each repeat was then set on the upper face at 6 places in turn, and the whole film was shaken and relaxed in PBEsol. Those ended up to 3.80 eV apart, and r²SCAN relaxed the lowest, in any symmetry that it nearly had and that cost it no energy. Other coverages, other orders and starts beneath the face weren't tried. The cover has one atom in each repeat of the bare film, or 5.0 per nm². It's perfectly ordered, so it changes the bands but scatters nothing. Its atoms lie 3.8 Å apart, in rows that are 5.3 Å apart and run at 0° to [1-10] and 90° to [001]. r²SCAN's relaxation has 0.1 eV of smearing, and k-points that span 40 Å or more. With those it also tried a start with parallel moments and one with mixed signs. No moment of 0.1 μB stayed that lowers the cell by 3 meV, so the final runs start with no spin.", "tests": "Our sums gave free electrons' exact conductance within 1% in one, two and three dimensions, but they can miscount at a node or a small gap, usually upwards, unless the mesh there is very fine. Several metals' bulk conductances are within about 1% of those that a second code, our DFT code, gave by another method, and CoSi's and CuAl2's within 3%. A finer mesh moved most tested bulks' by at most about 1%. In seven films, of Cu, Ru, Mo, NiAl, MoP, CoSi and NbAs, a cutoff of 600 eV, 5 Å more vacuum, denser k-points or a finer mesh for the bands moved r²SCAN's conductance by at most 1.1%, its excess energy by 0.4% and its work function by 0.03 eV (0.7%). ", "lab_check": "The conductance hasn't been checked against measurements. The work functions missed our check, on 24 clean faces of ten elements, in films of 1.5 nm or more, against Derry, Kern and Worth's recommended values (as arXiv:1902.07811 quotes them). On average r²SCAN's were 0.28 eV (5.9%) off, PBEsol's 0.20 eV (4.2%) and RPBE's 0.41 eV (8.7%), mostly too low, where our mark was 5%. Their changes between faces were 38 to 43% off, against a mark of 35%, though about 89% had the right sign.", "results": {"r²SCAN": {"ballistic_conductance_along": {"[1-10]": {"in_quanta_of_2e2_over_h_per_nm_of_width": 8.49, "per_area_of_the_cross_section_per_fOhm_m2": 0.584, "the_bulk's_per_fOhm_m2": 0.799, "over_the_bulk's": 0.731, "over_the_bare_film's": 0.899, "quanta_with_the_chemical_potential_shifted_by_eV": {"-0.2": 10.5, "-0.1": 9.5, "+0.1": 8.29, "+0.2": 8.91}, "conductivity_over_the_bulk's_if_all_states_had_one_lifetime": 0.505}, "[001]": {"in_quanta_of_2e2_over_h_per_nm_of_width": 6.01, "per_area_of_the_cross_section_per_fOhm_m2": 0.413, "the_bulk's_per_fOhm_m2": 0.793, "over_the_bulk's": 0.521, "over_the_bare_film's": 1.1, "quanta_with_the_chemical_potential_shifted_by_eV": {"-0.2": 7.56, "-0.1": 6.8, "+0.1": 6.73, "+0.2": 6.4}, "conductivity_over_the_bulk's_if_all_states_had_one_lifetime": 0.244}}, "density_of_states_at_the_chemical_potential_per_eV_and_atom_of_the_conductor": 0.414, "the_bulk's_density_of_states": 0.32, "mean_of_the_two_faces'_work_functions_eV": 5.2, "adsorption_energy_eV_per_atom": -3.69}, "PBEsol": {"lengths_scaled_by": 0.9999, "ballistic_conductance_along": {"[1-10]": {"in_quanta_of_2e2_over_h_per_nm_of_width": 8.85, "per_area_of_the_cross_section_per_fOhm_m2": 0.609, "the_bulk's_per_fOhm_m2": 0.804, "over_the_bulk's": 0.757, "over_the_bare_film's": 0.922, "quanta_with_the_chemical_potential_shifted_by_eV": {"-0.2": 10.4, "-0.1": 9.9, "+0.1": 8.22, "+0.2": 8.41}, "conductivity_over_the_bulk's_if_all_states_had_one_lifetime": 0.495}, "[001]": {"in_quanta_of_2e2_over_h_per_nm_of_width": 6.54, "per_area_of_the_cross_section_per_fOhm_m2": 0.449, "the_bulk's_per_fOhm_m2": 0.806, "over_the_bulk's": 0.558, "over_the_bare_film's": 1.17, "quanta_with_the_chemical_potential_shifted_by_eV": {"-0.2": 7.14, "-0.1": 6.91, "+0.1": 6.85, "+0.2": 6.15}, "conductivity_over_the_bulk's_if_all_states_had_one_lifetime": 0.267}}, "density_of_states_at_the_chemical_potential_per_eV_and_atom_of_the_conductor": 0.476, "the_bulk's_density_of_states": 0.337, "mean_of_the_two_faces'_work_functions_eV": 5.2, "adsorption_energy_eV_per_atom": -3.63}, "RPBE": {"lengths_scaled_by": 1.0134, "ballistic_conductance_along": {"[1-10]": {"in_quanta_of_2e2_over_h_per_nm_of_width": 8.57, "per_area_of_the_cross_section_per_fOhm_m2": 0.581, "the_bulk's_per_fOhm_m2": 0.783, "over_the_bulk's": 0.743, "over_the_bare_film's": 0.91, "quanta_with_the_chemical_potential_shifted_by_eV": {"-0.2": 10.2, "-0.1": 9.57, "+0.1": 7.96, "+0.2": 8.49}, "conductivity_over_the_bulk's_if_all_states_had_one_lifetime": 0.496}, "[001]": {"in_quanta_of_2e2_over_h_per_nm_of_width": 6.33, "per_area_of_the_cross_section_per_fOhm_m2": 0.43, "the_bulk's_per_fOhm_m2": 0.787, "over_the_bulk's": 0.546, "over_the_bare_film's": 1.17, "quanta_with_the_chemical_potential_shifted_by_eV": {"-0.2": 7.31, "-0.1": 6.86, "+0.1": 6.55, "+0.2": 6.04}, "conductivity_over_the_bulk's_if_all_states_had_one_lifetime": 0.263}}, "density_of_states_at_the_chemical_potential_per_eV_and_atom_of_the_conductor": 0.491, "the_bulk's_density_of_states": 0.354, "mean_of_the_two_faces'_work_functions_eV": 5.02, "adsorption_energy_eV_per_atom": -3.28}}, "agreement_on_the_conductance_per_area": {"[1-10]": {"range_across_methods_as_percent_of_their_mean": 5, "it_is": "below the bulk's in every method"}, "[001]": {"range_across_methods_as_percent_of_their_mean": 8, "it_is": "below the bulk's in every method"}}, "inside_the_film": {"about": "In r²SCAN. The shares of the conductance along [1-10] weigh each state by its projections on the atoms' spheres, which favour d orbitals.", "layers": 6, "spacings_of_the_top_layers_in_the_bulk_and_here_A": [[1.878, 1.852], [1.878, 1.893], [1.878, 1.871]], "the_cover": {"atoms_per_nm2": 5.0, "height_over_the_conductor's_highest_atom_A": 1.07, "bonds_within_1.25_times_its_shortest_A": {"Si": [1.69, 1.69]}, "percent_of_the_conductance": 1.6}, "percent_of_the_conductance_by_layer_from_the_top": [["CoSi2", 21.6], ["CoSi2", 17.0], ["CoSi2", 15.6], ["CoSi2", 13.8], ["CoSi2", 13.2], ["CoSi2", 17.2]]}, "structure_in_r²SCAN": {"repeat_A": [[3.757, 0.0, 0.0], [0.0, 5.3132, 0.0]], "currents'_directions": {"[1-10]": [1.0, 0.0, 0.0], "[001]": [0.0, 1.0, 0.0]}, "atoms_A": [["Si", 0.006, 3.989, 7.567], ["Si", 0.006, 1.344, 7.567], ["Co", 1.884, 2.667, 7.466], ["Si", 1.884, 1.353, 9.353], ["Si", 1.884, 3.98, 9.353], ["Co", 0.006, 0.01, 9.395], ["Si", 0.006, 3.996, 11.268], ["Si", 0.006, 1.338, 11.268], ["Co", 1.884, 2.667, 11.242], ["Si", 1.884, 1.326, 13.116], ["Si", 1.884, 4.008, 13.116], ["Co", 0.006, 0.01, 13.161], ["Si", 0.006, 3.985, 15.053], ["Si", 0.006, 1.349, 15.053], ["Co", 1.884, 2.667, 14.966], ["Si", 1.884, 1.363, 16.889], ["Si", 1.884, 3.971, 16.889], ["Co", 0.006, 0.01, 16.849], ["O", 1.884, 2.667, 17.963]]}, "run_times": ["r²SCAN relaxation of a bulk crystal, in VASP, 2 runs (3 atoms): 20 to 49 s each on 16 vCPUs (AMD EPYC).", "r²SCAN bands of a bulk crystal, in VASP (3 atoms): 301 s on 32 vCPUs (AMD EPYC).", "PBEsol relaxation of a bulk crystal, in VASP, 2 runs (3 atoms): 12 to 26 s each on 16 vCPUs (AMD EPYC).", "PBEsol bands of a bulk crystal, in VASP (3 atoms): 138 s on 32 vCPUs (AMD EPYC).", "RPBE relaxation of a bulk crystal, in VASP, 2 runs (3 atoms): 9 to 20 s each on 16 vCPUs (AMD EPYC).", "RPBE bands of a bulk crystal, in VASP (3 atoms): 169 s on 32 vCPUs (AMD EPYC).", "PBEsol relaxation of a film, in VASP, 9 runs (18 to 19 atoms): 161 to 2,336 s each on 16 vCPUs (AMD EPYC, Intel Xeon).", "r²SCAN relaxation of a film, in VASP, 2 runs (18 to 19 atoms): 779 to 855 s each on 16 vCPUs (AMD EPYC).", "r²SCAN single point of a film, in VASP, 5 runs (18 to 19 atoms): 777 to 1,267 s each on 16 vCPUs (AMD EPYC, Intel Xeon).", "r²SCAN bands of a film, in VASP, 2 runs (18 to 19 atoms): 1,748 to 2,631 s each on 16 vCPUs (AMD EPYC, Intel Xeon).", "r²SCAN single point of a bulk crystal, in VASP (3 atoms): 218 s on 16 vCPUs (AMD EPYC).", "PBEsol bands of a film, in VASP, 2 runs (18 to 19 atoms): 574 to 748 s each on 16 vCPUs (Intel Xeon).", "PBEsol single point of a bulk crystal, in VASP (3 atoms): 67 s on 16 vCPUs (AMD EPYC).", "RPBE bands of a film, in VASP, 2 runs (18 to 19 atoms): 664 to 1,082 s each on 16 vCPUs (AMD EPYC, Intel Xeon).", "RPBE single point of a bulk crystal, in VASP (3 atoms): 69 s on 16 vCPUs (AMD EPYC).", "PBEsol relaxation of a film, in VASP, which ended unfinished (19 atoms): 2,404 s on 16 vCPUs (AMD EPYC).", "r²SCAN relaxation of a molecule, in VASP, 2 runs (2 atoms): 24 to 63 s each on 16 vCPUs (AMD EPYC).", "r²SCAN single point of a molecule, in VASP (2 atoms): 34 s on 16 vCPUs (AMD EPYC).", "PBEsol single point of a film, in VASP (18 atoms): 315 s on 16 vCPUs (AMD EPYC).", "PBEsol relaxation of a molecule, in VASP, 2 runs (2 atoms): 14 to 30 s each on 16 vCPUs (AMD EPYC).", "PBEsol single point of a molecule, in VASP (2 atoms): 14 s on 16 vCPUs (AMD EPYC).", "RPBE single point of a film, in VASP (18 atoms): 236 s on 16 vCPUs (Intel Xeon).", "RPBE relaxation of a molecule, in VASP, 2 runs (2 atoms): 17 to 28 s each on 16 vCPUs (AMD EPYC).", "RPBE single point of a molecule, in VASP (2 atoms): 13 s on 16 vCPUs (AMD EPYC)."]}